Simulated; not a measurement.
{"formula": "Ta2Ni3Si", "space_group": "P6_3/mmc", "property": "optical response and colour of a metal", "method": {"name": "r²SCAN", "program": "dft", "known_error": "In our tests on 21 metals, its reflectance near 633 nm missed the measured one by 4 percentage points in the median, but by 19 to 28 in copper, TiN and AuAl₂, and in an earlier test by 38 in VN."}, "notes": ["The spectrum is that of independent particles, without local fields or spin–orbit coupling. The free electrons' damping isn't calculated, but taken as 0.1 eV. The transitions between bands are smeared by 0.1 eV, and their lifetimes, which would smooth peaks and dips, are left out.", "A reflectance is a flat surface's at normal incidence, and the colour is that of its mirror reflection in daylight. They and ε are means over polarisations. The film is free-standing and has that mean ε, and the sunlight is AM1.5G. The sphere is far smaller than the wavelength, and a value for a range is a mean over photon energy.", "These are the figures of the magnetic order that is given, and can change much with that order. The plasma energy and colour can be far off if the moments are false.", "The lowest plasmon is taken as the first energy at which ε₁ rises through zero with an ε₂ under 2, or under 5 if that zero is sharp. The strongest peak of energy loss can lie far higher. Over 8 eV ε₁ often grazes zero, so the plasmon can be many eV wide, and another zero could have counted. Its energy hasn't been tested against measurement.", "The remaining notes are on the crystal's structure and ground state.", "r²SCAN can give a metal moments that are too large, or that the real one lacks, and can choose the wrong order."], "structure": {"cell": {"a": 4.832, "c": 7.614}, "sites": [["Ta", "4f", "1/3", "2/3", 0.0623], ["Ni", "6h", 0.8313, 0.6626, 0.25], ["Si", "2a", 0, 0, 0]], "relaxed_in": "r²SCAN", "starting_structure": "a calculated one from the Materials Project"}, "values": {"unscreened_plasma_energy_of_free_electrons_eV": 3.42, "least_unscreened_plasma_energy_over_polarisations_eV": 2.82, "polarisation_of_plasmon_and_onset": "along c", "lowest_plasmon_eV": 21.59, "interband_onset_eV": null, "reflectance_percent": {"450 nm": 52, "550 nm": 55, "633 nm": 55, "650 nm": 56}, "permittivity_at_633_nm": {"ε1": -0.55, "ε2": 23}, "interband_ε2": {"0.5 eV": 57, "0.75 eV": 40, "1 eV": 43, "1.25 eV": 41, "1.5 eV": 36, "2 eV": 22, "3 eV": 17, "5 eV": 10}, "plasmonic_quality_−ε1/ε2_at_633_nm": 0.02, "colour_CIELAB": {"L*": 78, "a*": 1, "b*": 2, "C*": 2}, "sunlight_absorbed_by_an_opaque_piece_percent": 41, "daylight_through_a_10_nm_film_percent": 22, "width_of_hyperbolic_range_eV": 0.0, "absorption_of_a_small_sphere_in_water_um2_per_um3": {"400 to 700 nm": 13, "700 to 1350 nm": 3.8}, "mean_interband_ε2_from_800_to_2500_nm": 42}, "ground_state": {"method": "r²SCAN", "program": "dft", "energy_above_hull_meV_per_atom": 19, "magnetic_order": "ferromagnetic"}, "notes_on_the_results": {"notes": ["The free electrons' plasma energy is 3.42 eV (2.8 across c and 4.4 along c). The plasmon is given for light polarised along c, where the crystal conducts best. That polarisation's ε₁ first rises through zero at 1.88 eV, but with an ε₂ of 16 that is too damped to count as a plasmon. The lowest zero that is sharp, or has little loss, is the plasmon at 21.59 eV.", "For light polarised along c, the ε₂ of the transitions between bands is already over 1 at 0.3 eV, the lowest energy that is looked at, so no onset is given. A clear window, in which it stays under 1 just above the plasmon, is looked for only where the plasmon lies under 5 eV.", "At 633 nm, by axis, ε is −2.0 + 27i across c and 2.3 + 15i along c. Depending on the polarisation, it reflects 59% across c and 47% along c, a contrast of 12 points.", "The absorption of a small sphere of it in water has no strong, clear peak between 0.5 and 5 eV, but rises to 50 μm² per μm³ by 5 eV. The sphere's plasmon needs ε₁ near −3.5 and a small ε₂.", "From 0.42 eV to 1.59 eV, ε₁ is negative for one polarisation and positive for another, and that is the widest of several such stretches. But to count as hyperbolic it has to be larger in size than ε₂ in both, and no such range is 0.05 eV wide. Within that stretch it comes nearest at 1.22 eV, where ε is 19 + 46i across c and −15 + 36i along c."]}, "run_times": {"this_property": ["r²SCAN single point with independent-particle optics (12 atoms, 800 k-points, 189 bands, k·p interpolation between the k-points, spin-polarised): 5.6 min on 4 vCPUs (Intel Xeon Platinum 8488C)."]}}